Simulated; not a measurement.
{"formula": "Sr4CaO5", "space_group": "I4/m", "property": "point defect", "of": {"defect": "interstitial Ca"}, "method": {"name": "r²SCAN supercell at one k-point, searched from several starting structures in PBEsol, relaxed in VASP, given its energies by single points in our DFT code, corrected for its size, and set against HSE06's band edges", "program": "VASP 6.6.1 for the supercells' structures, with our DFT code for their energies, our DFT code for the band edges and the permittivity, and pydefect 0.10.1 for the correction", "known_error": "This sort of defect wasn't checked systematically, but donors' levels deeper than 0.1 eV were 0.4 eV from measured ones on average, and anion vacancies' 0.6 eV; formation energies were 0.5 eV off for Schottky and Frenkel pairs, nearly all in halides, and a like calculation of neutral oxygen vacancies was 0.8 eV off. All those tests but the oxygen vacancies' had VASP's energies for the supercells, and not our DFT code's. The cells weren't relaxed again in our DFT code, which would usually change the energies only slightly."}, "notes": ["Charges from +2 to 0 were calculated, in a supercell of 50 atoms whose images lie 9.5 Å apart. There, at one mean-value k-point, away from Γ, VASP relaxed seven defect structures with PBEsol, and then, with r²SCAN, the best at each charge that the defect held. A relaxation stops, often at its first step in the second functional, once it is predicted to gain under 4 meV more in the first or 8 meV in the second, and that gain is counted. One that runs out of steps may have up to 50 meV left. The size correction (after Kumagai and Oba) uses a static permittivity of 18 to 23 by axis.", "Only its likeliest places were calculated, so a lower one may have been missed. Only the nearest neighbours are listed, so longer bonds may be left out. HSE06 often makes so wide a gap too narrow, by a few tenths of an eV or, in the widest, by over 2 eV, so levels may lie further from one edge or both than is given, and one just inside the true gap may be missed. The edges' error also passes into the formation energies of charged states, and of those with a shallow or localised carrier.", "The remaining notes are on the crystal's structure and ground state.", "The gap in r²SCAN is typically 20 to 30% too narrow, by our tests."], "caution": "Some of these results are doubtful; see the notes after them.", "structure": {"cell": {"a": 8.044, "c": 5.101}, "sites": [["Sr", "8h", 0.2021, 0.3995, 0], ["Ca", "2a", 0, 0, 0], ["O", "2b", 0, 0, 0.5], ["O", "8h", 0.0952, 0.7102, 0]], "relaxed_in": "r²SCAN", "starting_structure": "a calculated one from the Alexandria database"}, "values": {"host_band_gap_eV": 4.89, "stable_charges": [2, 1, 0], "further_charges_may_be_stable": true, "transition_levels": [{"charges": "+2/+1", "above_valence_band_eV": 4.81, "below_conduction_band_eV": 0.08, "kind": "shallow donor"}, {"charges": "+1/0", "above_valence_band_eV": 4.87, "below_conduction_band_eV": 0.02, "kind": "shallow donor"}], "formation_energy_with_fermi_level_at_valence_band_top_eV": {"+2": -2.76, "+1": 2.05, "0": 6.92}, "formation_energy_with_fermi_level_in_mid_gap_eV": 2.13, "growth_for_these_energies": {"favours_the_defect": "most", "chemical_potentials_from_elements_at_0_K_eV": {"Ca": -0.49}, "in_equilibrium_with": ["the phases into which the crystal would decompose, in its place", "elemental Sr", "solid CaO from the Materials Project", "solid SrO from the Materials Project"]}, "opposite_growth": {"chemical_potentials_from_elements_at_0_K_eV": {"Ca": -5.34}, "in_equilibrium_with": ["the phases into which the crystal would decompose, in its place", "O₂ gas at 1000 K and 1 bar", "solid CaO from the Materials Project"], "adds_to_formation_energy_eV": 4.85}}, "ground_state": {"method": "r²SCAN", "program": "our DFT code", "energy_above_hull_meV_per_atom": 20, "magnetic_order": "none"}, "notes_on_the_results": {"notes": ["Aligned by the mean electrostatic potential, HSE06's valence-band top lies 0.74 eV below r²SCAN's, and its conduction-band bottom 0.32 eV above r²SCAN's, whose gap is 3.83 eV with the supercell's settings. Unless it is said below, a deep level stays put while those edges move, so its depth changes by that edge's shift.", "The formation energies and levels are from single points in our DFT code with r²SCAN, at the same k-point, on the structures that VASP relaxed: the perfect cell's and the defect's at charges of +2, +1 and 0. The elements' energies are our DFT code's too, as the chemical potentials are. The structures, the spins, the orbitals that decide which states count and the band masses are VASP's. So are r²SCAN's own gap and band edges above.", "The level (+2/+1) is shallow: no deeper state of its electron was found by a search that began in PBEsol, and a hydrogen-like model with a calculated band mass of 0.53 free-electron masses binds it by roughly 0.078 eV. The level (+1/0) is shallow: no deeper state of its electron was found by a search that began in PBEsol, and a hydrogen-like model with a calculated band mass of 0.53 free-electron masses binds it by roughly 0.02 eV.", "At a charge of +2, it has 4 O at 2.15 to 2.20 Å.", "At a charge of 0 it or the atoms near it can rearrange, but the best such structure that was found misses being stable by 0.09 eV where it comes nearest: it has 4 O at 2.21 Å and 4 Sr at 2.64 Å.", "These energies put the crystal 20 meV per atom above its competing phases of other formulas, which is within the functional's error, so it is taken as level with them, which narrows the chemical potentials' range or fixes them. From its element at 0 K, whatever else that would form, it costs 0.49 eV less.", "No run was made at a negative charge, since the search stops where PBEsol shows no level of the defect's own for more electrons, so such a state isn't ruled out.", "O₂ is taken as no richer than at 1000 K and 1 bar, and all else is at 0 K. With the Fermi level less than 1.38 eV above the valence-band top its energy is below zero, so it would form until it had pushed the Fermi level back."]}, "run_times": {"this_property": ["Our DFT code, r²SCAN single point, 5 runs: from 6 s (10 atoms, 48 k-points) to 30 s (51 atoms, 1 k-point, spin-polarised, charged cell) on 4 vCPUs, summing to 80 s.", "Our DFT code, HSE06 single point with band energies (10 atoms, 45 k-points, bands at 2 k-points): 27 s on 16 vCPUs (AMD EPYC).", "Our DFT code, r²SCAN single point with band energies (10 atoms, 6×6×6 k-mesh, bands at 4 k-points): 10 s on 4 vCPUs (AMD EPYC).", "Our DFT code, r²SCAN DFPT Γ-point phonons, permittivity and Born charges with their ground state (10 atoms, 48 k-points, further k-points of its own for the field's response): 15 s on 16 vCPUs (AMD EPYC).", "pydefect, finite-size charge corrections, 7 runs: 2 to 3 s each on 4 vCPUs (AMD EPYC), summing to 18 s.", "Its runs, timed or not, include those on the perfect crystal, and any on an element, but not those behind its hull of competing phases."]}}